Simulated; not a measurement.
{"formula": "Pb2ZrTiO6", "space_group": "Cm", "property": "infrared spectrum", "method": {"name": "r²SCAN, from the harmonic vibrations at Γ and the Born charges", "program": "dft", "known_error": "In our tests of r²SCAN on 200 measured infrared and Raman lines of 41 crystals, half of the frequencies were within 1.6% and nine in ten within 7%, soft ones worst, but no intensity was compared with a measurement."}, "notes": ["By symmetry, the optical modes are 16A′ + 11A″, seen in both Raman and infrared spectra.", "Only a few kinds of bond are examined in naming a mode's motion, so it may also stretch others.", "The lines are at their harmonic, transverse frequencies. Stability away from Γ wasn't calculated. Intensities are areas, averaged over directions and for a mole of the formula as it's written. A relative one has the largest as 100. Brackets give the direction of the field that is absorbed. Only the main shares of the kinetic energy are given.", "r²SCAN can greatly overstate the polar distortion of a salt of Pb or Bi, and the frequencies and the static permittivity may then be well off.", "The values leave out spin–orbit coupling.", "The remaining notes are on the crystal's structure and ground state.", "In a wide-gap oxide of Ti, V, Nb, Ta, Mo or W, the gap in r²SCAN is typically 0 to 15% below the measured edge of absorption, by our tests.", "With spin–orbit coupling a gap in r²SCAN is usually too narrow, so it needn't be nearer the real one than the gap without."], "caution": "Some of these results are doubtful; see the notes after them.", "structure": {"cell": {"a": 5.962, "b": 5.804, "c": 7.983, "beta": 90.44}, "sites": [["Pb", "2a", 0, 0, 0], ["Pb", "2a", 0.001, 0, 0.5207], ["Zr", "2a", 0.4454, 0, 0.2727], ["Ti", "2a", 0.4693, 0, 0.7731], ["O", "2a", 0.3984, 0, 0.0136], ["O", "2a", 0.4001, 0, 0.5399], ["O", "4b", 0.1559, 0.2506, 0.7797], ["O", "4b", 0.1641, 0.2363, 0.2844]], "relaxed_in": "r²SCAN", "starting_structure": "a calculated one from the Materials Project"}, "values": {"infrared_active_lines": 27, "strongest_line_cm-1": 210, "its_intensity_km_per_mol": 2071, "total_intensity_km_per_mol": 14765, "highest_polar_longitudinal_frequency_cm-1": 722, "lines": [{"frequency_cm-1": 33, "symmetry": "A″ (∥ b)", "relative_intensity": 0, "raman_active": true, "kinetic_energy": "Pb 95%"}, {"frequency_cm-1": 54, "symmetry": "A′ (⊥ b)", "relative_intensity": 50, "raman_active": true, "kinetic_energy": "O 49%, Pb 34%"}, {"frequency_cm-1": 74, "symmetry": "A′ (⊥ b)", "relative_intensity": 0, "raman_active": true, "kinetic_energy": "Pb 97%"}, {"frequency_cm-1": 77, "symmetry": "A″ (∥ b)", "relative_intensity": 51, "raman_active": true, "kinetic_energy": "O 48%, Pb 34%"}, {"frequency_cm-1": 99, "symmetry": "A′ (⊥ b)", "relative_intensity": 0, "raman_active": true, "kinetic_energy": "Pb 83%"}, {"frequency_cm-1": 137, "symmetry": "A′ (⊥ b)", "relative_intensity": 2, "raman_active": true, "kinetic_energy": "Zr 52%, Pb 30%, O 17%"}, {"frequency_cm-1": 141, "symmetry": "A″ (∥ b)", "relative_intensity": 9, "raman_active": true, "kinetic_energy": "O 42%, Zr 39%, Ti 17%"}, {"frequency_cm-1": 161, "symmetry": "A′ (⊥ b)", "relative_intensity": 12, "raman_active": true, "kinetic_energy": "O 39%, Ti 38%, Pb 21%"}, {"frequency_cm-1": 176, "symmetry": "A″ (∥ b)", "relative_intensity": 5, "raman_active": true, "kinetic_energy": "O 87%"}, {"frequency_cm-1": 210, "symmetry": "A′ (⊥ b)", "relative_intensity": 100, "raman_active": true, "kinetic_energy": "Zr 53%, O 38%"}, {"frequency_cm-1": 219, "symmetry": "A″ (∥ b)", "relative_intensity": 11, "raman_active": true, "kinetic_energy": "O 96%"}, {"frequency_cm-1": 237, "symmetry": "A″ (∥ b)", "relative_intensity": 26, "raman_active": true, "kinetic_energy": "O 80%, Zr 16%"}, {"frequency_cm-1": 246, "symmetry": "A′ (⊥ b)", "relative_intensity": 28, "raman_active": true, "kinetic_energy": "O 67%, Zr 22%"}, {"frequency_cm-1": 268, "symmetry": "A′ (⊥ b)", "relative_intensity": 25, "raman_active": true, "kinetic_energy": "O 64%, Ti 27%"}, {"frequency_cm-1": 275, "symmetry": "A″ (∥ b)", "relative_intensity": 5, "raman_active": true, "kinetic_energy": "O 98%"}, {"frequency_cm-1": 305, "symmetry": "A″ (∥ b)", "relative_intensity": 0, "raman_active": true, "kinetic_energy": "O 97%"}, {"frequency_cm-1": 313, "symmetry": "A″ (∥ b)", "relative_intensity": 51, "raman_active": true, "kinetic_energy": "Ti 50%, O 49%"}, {"frequency_cm-1": 313, "symmetry": "A′ (⊥ b)", "relative_intensity": 2, "raman_active": true, "kinetic_energy": "O 94%"}, {"frequency_cm-1": 334, "symmetry": "A′ (⊥ b)", "relative_intensity": 3, "raman_active": true, "kinetic_energy": "O 98%"}, {"frequency_cm-1": 349, "symmetry": "A′ (⊥ b)", "relative_intensity": 70, "raman_active": true, "kinetic_energy": "O 62%, Ti 38%"}, {"frequency_cm-1": 468, "symmetry": "A′ (⊥ b)", "relative_intensity": 2, "raman_active": true, "kinetic_energy": "O 68%, Ti 23%"}, {"frequency_cm-1": 496, "symmetry": "A″ (∥ b)", "relative_intensity": 16, "raman_active": true, "kinetic_energy": "O 89%", "motion": "stretches Ti–O"}, {"frequency_cm-1": 515, "symmetry": "A″ (∥ b)", "relative_intensity": 100, "raman_active": true, "kinetic_energy": "O 95%"}, {"frequency_cm-1": 529, "symmetry": "A′ (⊥ b)", "relative_intensity": 84, "raman_active": true, "kinetic_energy": "O 84%", "motion": "stretches Ti–O"}, {"frequency_cm-1": 563, "symmetry": "A′ (⊥ b)", "relative_intensity": 25, "raman_active": true, "kinetic_energy": "O 94%"}, {"frequency_cm-1": 605, "symmetry": "A′ (⊥ b)", "relative_intensity": 34, "raman_active": true, "kinetic_energy": "O 90%", "motion": "stretches Ti–O"}, {"frequency_cm-1": 718, "symmetry": "A′ (⊥ b)", "relative_intensity": 0, "raman_active": true, "kinetic_energy": "O 99%", "motion": "stretches Ti–O"}]}, "ground_state": {"method": "r²SCAN", "program": "dft", "energy_above_hull_meV_per_atom": 29, "magnetic_order": "none"}, "notes_on_the_results": {"notes": ["The second strongest line, at 515 cm⁻¹, is 100% as strong as the strongest, so a small error could make them change places.", "The Born charges, as means over directions and each element's atoms, are 3.49 for Pb, 5.94 for Zr, 5.23 for Ti and −3.03 for O. A line's dipole needn't follow from the mean Born charges, since their principal values run from 4.16 to 6.05 for Ti and from −4.77 to −1.90 for O.", "The remaining notes are on the crystal's structure and ground state.", "The crystal's relaxation began in space group P1 with 10 atoms in the primitive cell, and ended within 0.03 Å of the higher symmetry of space group Cm.", "Another structure of this formula, one from the Materials Project in space group P4mm, lies 8 meV per atom below the crystal."]}, "run_times": {"this_property": ["r²SCAN DFPT Γ-point phonons, permittivity and Born charges with their ground state (10 atoms, 64 k-points, further k-points of its own for the field's response): 26 s on 16 vCPUs (AMD EPYC).", "r²SCAN DFPT Γ-point phonons with their ground state (10 atoms, 280 k-points): 73 s on 16 vCPUs (AMD EPYC).", "Together these used 26 vCPU-minutes."]}}